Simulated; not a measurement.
{"material": "Si₀.₇₅Ge₀.₂₅/Si₀.₉₃₇₅Ge₀.₀₆₂₅ on Si₀.₉₃₇₅Ge₀.₀₆₂₅(001)", "family": "junctions of silicon, germanium and tin", "design": {"substrate": "Si0.9375Ge0.0625", "face": "001", "first": "Si0.75Ge0.25", "second": "Si0.9375Ge0.0625"}, "junction": "Si₀.₇₅Ge₀.₂₅/Si₀.₉₃₇₅Ge₀.₀₆₂₅ on Si₀.₉₃₇₅Ge₀.₀₆₂₅(001)", "substrate": "Si0.9375Ge0.0625", "face": "001", "method": "VASP. Each layer is strained to the substrate's lattice and relaxed in r²SCAN+rVV10. Its band edges are HSE06's, plus the shift that spin–orbit coupling gives the valence edge in r²SCAN. A superlattice of the two, relaxed in r²SCAN, lines them up. An alloy's conduction edge is the centre of its lowest unfolded valley. Its valence edge comes from the centre of its cell's three top levels, split again by the standard three-band formula, with its parents' calculated splitting under this strain and the cell's own strength of spin–orbit coupling.", "check_against_measurements": {"summary": "Against 19 measured junctions on (001), the barrier for holes missed by 0.10 eV on average, which passed narrowly. Most were measured by only one laboratory each, 17 have pure silicon as one side, and only three differ in tin, by up to 10%. The four barriers for electrons all join silicon to alloys with at most 35% germanium, so those in germanium-rich or tin alloys are unchecked, as are junctions of germanium with its tin alloys, the (110) face and the gaps.", "properties": {"barrier for holes": {"bar": "met", "least_change_taken_as_resolved": "0.2 eV"}, "barrier for electrons": {"bar": "missed, with only four measured junctions against the six needed, though those were 0.05 eV off on average", "least_change_taken_as_resolved": "0.2 eV"}}}, "limits": "The atoms are at rest and the interfaces abrupt. Each layer is taken as coherent and uniform, whether or not it could be grown so. This method's gaps are mostly too small, by up to about 0.3 eV in cubic III–V compounds, 0.5 in cubic II–VI ones and 0.9 in ZnO, so it can close a narrow gap that is really open. Against the centre of the top levels in cells of 256 atoms, in r²SCAN without spin–orbit coupling, an alloy's valence edge was mostly within 0.04 eV, but up to 0.12 too low in alloys of very unlike anions, whose highest, partly localised level lay up to 0.18 above it. The small cell also mixes the valleys, so the conduction edge can lie 0.3 eV above the cell's lowest level, and is then uncertain by about 0.1.", "definition": "A barrier is the step in energy that a carrier meets in passing from the first layer into the second, as the mean of the superlattice's two interfaces. For electrons it is the second layer's conduction edge less the first's, and for holes the first layer's valence edge less the second's.", "barriers_eV": {"HSE06": {"electrons": -0.068, "holes": 0.181}, "HSE06 with spin–orbit coupling": {"electrons": -0.068, "holes": 0.198}}, "alignment_as_calculated": "of type II, with electrons in the second layer and holes in the first, whose edges lie 0.90 eV apart, though its smaller barrier is near enough to zero for the method's error to change the type", "first_layer": {"material": "Si0.75Ge0.25", "cell": "one special quasirandom structure of 32 atoms", "unstrained_a_by_Vegards_law_A": 5.486, "mean_strain_in_plane_percent": -0.75, "strain_along_growth_axis_percent": 0.39, "mean_tensile_stress_in_plane_GPa": -1.1, "mean_bond_lengths_A": {"Ge–Ge": 2.422, "Si–Ge": 2.382, "Si–Si": 2.351}, "band_gap_eV": {"HSE06": 1.004, "HSE06 with spin–orbit coupling": 0.964}, "HSE06_valleys_above_conduction_edge_eV": {"Δ": [0.0, 0.0, 0.08], "X": [0.09, 0.12, 0.17], "L": [0.83, 0.85, 0.84, 0.85], "Γ": [2.11]}, "splitting_of_top_two_valence_bands_from_its_parents_under_this_strain_eV": 0.047, "small_cells_own_highest_level_above_the_valence_edge_eV": -0.0, "structure_before_relaxing": {"cell_A": [[7.7, 0.0, 0.0], [0.0, 7.7, 0.0], [0.0, 0.0, 11.05]], "symbols": ["Si", "Si", "Si", "Ge", "Ge", "Si", "Si", "Si", "Si", "Si", "Si", "Si", "Ge", "Si", "Ge", "Si", "Si", "Si", "Si", "Si", "Ge", "Si", "Si", "Si", "Si", "Ge", "Ge", "Si", "Si", "Ge", "Si", "Si"], "positions_A": [[0.0, 0.0, 0.691], [1.925, 0.0, 2.072], [1.925, 1.925, 3.453], [0.0, 1.925, 4.834], [0.0, 0.0, 6.215], [1.925, 0.0, 7.597], [1.925, 1.925, 8.978], [0.0, 1.925, 10.359], [0.0, 3.85, 0.691], [1.925, 3.85, 2.072], [1.925, 5.775, 3.453], [0.0, 5.775, 4.834], [0.0, 3.85, 6.215], [1.925, 3.85, 7.597], [1.925, 5.775, 8.978], [0.0, 5.775, 10.359], [3.85, 0.0, 0.691], [5.775, 0.0, 2.072], [5.775, 1.925, 3.453], [3.85, 1.925, 4.834], [3.85, 0.0, 6.215], [5.775, 0.0, 7.597], [5.775, 1.925, 8.978], [3.85, 1.925, 10.359], [3.85, 3.85, 0.691], [5.775, 3.85, 2.072], [5.775, 5.775, 3.453], [3.85, 5.775, 4.834], [3.85, 3.85, 6.215], [5.775, 3.85, 7.597], [5.775, 5.775, 8.978], [3.85, 5.775, 10.359]]}, "structure_after_relaxing": {"cell_A": [[7.7, 0.0, 0.0], [0.0, 7.7, 0.0], [0.0, 0.0, 11.014]], "symbols": ["Si", "Si", "Si", "Ge", "Ge", "Si", "Si", "Si", "Si", "Si", "Si", "Si", "Ge", "Si", "Ge", "Si", "Si", "Si", "Si", "Si", "Ge", "Si", "Si", "Si", "Si", "Ge", "Ge", "Si", "Si", "Ge", "Si", "Si"], "positions_A": [[0.004, 0.008, 0.694], [1.932, -0.003, 2.055], [1.952, 1.924, 3.401], [0.002, 1.917, 4.771], [0.004, -0.018, 6.224], [1.93, 0.024, 7.601], [1.93, 1.925, 8.958], [0.011, 1.922, 10.325], [0.024, 3.844, 0.668], [1.929, 3.854, 2.049], [1.929, 5.776, 3.423], [0.031, 5.783, 4.801], [0.025, 3.867, 6.195], [1.953, 3.826, 7.58], [1.933, 5.776, 8.963], [-0.016, 5.779, 10.351], [3.846, 0.003, 0.689], [5.767, 0.023, 2.041], [5.746, 1.905, 3.426], [3.845, 1.94, 4.794], [3.847, 0.006, 6.202], [5.771, -0.003, 7.618], [5.772, 1.906, 8.984], [3.841, 1.919, 10.331], [3.827, 3.848, 0.663], [5.772, 3.825, 2.034], [5.772, 5.797, 3.45], [3.819, 5.759, 4.821], [3.826, 3.843, 6.174], [5.745, 3.853, 7.597], [5.769, 5.795, 8.99], [3.867, 5.783, 10.356]]}}, "second_layer": {"material": "Si0.9375Ge0.0625", "cell": "one special quasirandom structure of 32 atoms", "unstrained_a_by_Vegards_law_A": 5.445, "mean_strain_in_plane_percent": 0.0, "strain_along_growth_axis_percent": -0.03, "mean_tensile_stress_in_plane_GPa": 0.1, "mean_bond_lengths_A": {"Si–Ge": 2.386, "Si–Si": 2.354}, "band_gap_eV": {"HSE06": 1.116, "HSE06 with spin–orbit coupling": 1.094}, "HSE06_valleys_above_conduction_edge_eV": {"Δ": [0.01, 0.01, 0.0], "X": [0.14, 0.12, 0.11], "L": [1.02, 1.02, 1.02, 1.02], "Γ": [2.15]}, "splitting_of_top_two_valence_bands_from_its_parents_under_this_strain_eV": 0.0, "small_cells_own_highest_level_above_the_valence_edge_eV": 0.001, "structure_before_relaxing": {"cell_A": [[7.7, 0.0, 0.0], [0.0, 7.7, 0.0], [0.0, 0.0, 10.89]], "symbols": ["Si", "Si", "Si", "Si", "Si", "Si", "Si", "Si", "Si", "Si", "Si", "Si", "Si", "Si", "Si", "Si", "Si", "Si", "Si", "Si", "Si", "Ge", "Si", "Si", "Si", "Si", "Si", "Si", "Si", "Si", "Si", "Ge"], "positions_A": [[0.0, 0.0, 0.681], [1.925, 0.0, 2.042], [1.925, 1.925, 3.403], [0.0, 1.925, 4.764], [0.0, 0.0, 6.126], [1.925, 0.0, 7.487], [1.925, 1.925, 8.848], [0.0, 1.925, 10.209], [0.0, 3.85, 0.681], [1.925, 3.85, 2.042], [1.925, 5.775, 3.403], [0.0, 5.775, 4.764], [0.0, 3.85, 6.126], [1.925, 3.85, 7.487], [1.925, 5.775, 8.848], [0.0, 5.775, 10.209], [3.85, 0.0, 0.681], [5.775, 0.0, 2.042], [5.775, 1.925, 3.403], [3.85, 1.925, 4.764], [3.85, 0.0, 6.126], [5.775, 0.0, 7.487], [5.775, 1.925, 8.848], [3.85, 1.925, 10.209], [3.85, 3.85, 0.681], [5.775, 3.85, 2.042], [5.775, 5.775, 3.403], [3.85, 5.775, 4.764], [3.85, 3.85, 6.126], [5.775, 3.85, 7.487], [5.775, 5.775, 8.848], [3.85, 5.775, 10.209]]}, "structure_after_relaxing": {"cell_A": [[7.7, 0.0, 0.0], [0.0, 7.7, 0.0], [0.0, 0.0, 10.886]], "symbols": ["Si", "Si", "Si", "Si", "Si", "Si", "Si", "Si", "Si", "Si", "Si", "Si", "Si", "Si", "Si", "Si", "Si", "Si", "Si", "Si", "Si", "Ge", "Si", "Si", "Si", "Si", "Si", "Si", "Si", "Si", "Si", "Ge"], "positions_A": [[-0.0, 0.001, 0.679], [1.922, 0.004, 2.045], [1.921, 1.929, 3.402], [0.003, 1.928, 4.759], [0.023, 0.003, 6.1], [1.922, 0.003, 7.479], [1.924, 1.926, 8.845], [0.003, 1.928, 10.21], [0.004, 3.85, 0.684], [1.922, 3.847, 2.045], [1.925, 5.772, 3.396], [0.004, 5.772, 4.758], [0.001, 3.847, 6.12], [1.922, 3.847, 7.48], [1.902, 5.775, 8.826], [0.004, 5.772, 10.21], [3.851, 0.024, 0.699], [5.779, 0.004, 2.046], [5.779, 1.925, 3.408], [3.846, 1.928, 4.759], [3.827, -0.0, 6.105], [5.778, 0.003, 7.479], [5.776, 1.948, 8.865], [3.847, 1.929, 10.211], [3.847, 3.827, 0.704], [5.779, 3.847, 2.046], [5.775, 5.776, 3.402], [3.847, 5.772, 4.758], [3.85, 3.851, 6.125], [5.779, 3.847, 7.481], [5.799, 5.752, 8.845], [3.848, 5.772, 10.211]]}}, "superlattice_before_relaxing": {"cell_A": [[7.7, 0.0, 0.0], [0.0, 7.7, 0.0], [0.0, 0.0, 32.851]], "symbols": ["Si", "Si", "Si", "Ge", "Ge", "Si", "Si", "Si", "Si", "Si", "Si", "Si", "Ge", "Si", "Ge", "Si", "Si", "Si", "Si", "Si", "Ge", "Si", "Si", "Si", "Si", "Ge", "Ge", "Si", "Si", "Ge", "Si", "Si", "Si", "Si", "Si", "Ge", "Si", "Si", "Si", "Si", "Si", "Si", "Si", "Si", "Si", "Ge", "Ge", "Si", "Si", "Si", "Si", "Si", "Si", "Si", "Si", "Si", "Si", "Si", "Si", "Si", "Si", "Si", "Si", "Si", "Si", "Si", "Si", "Si", "Si", "Ge", "Si", "Si", "Si", "Si", "Si", "Si", "Si", "Si", "Si", "Ge", "Si", "Si", "Si", "Si", "Si", "Si", "Si", "Si", "Si", "Si", "Si", "Si", "Si", "Si", "Si", "Si"], "positions_A": [[0.004, 0.008, 0.694], [1.932, 7.697, 2.055], [1.952, 1.924, 3.401], [0.002, 1.917, 4.771], [0.004, 7.683, 6.224], [1.93, 0.024, 7.601], [1.93, 1.925, 8.958], [0.011, 1.922, 10.325], [0.024, 3.844, 0.668], [1.929, 3.854, 2.049], [1.929, 5.776, 3.423], [0.031, 5.783, 4.801], [0.025, 3.867, 6.195], [1.953, 3.826, 7.58], [1.933, 5.776, 8.963], [7.685, 5.779, 10.351], [3.846, 0.003, 0.689], [5.767, 0.023, 2.041], [5.746, 1.905, 3.426], [3.845, 1.94, 4.794], [3.847, 0.006, 6.202], [5.771, 7.698, 7.618], [5.772, 1.906, 8.984], [3.841, 1.919, 10.331], [3.827, 3.848, 0.663], [5.772, 3.825, 2.034], [5.772, 5.797, 3.45], [3.819, 5.759, 4.821], [3.826, 3.843, 6.174], [5.745, 3.853, 7.597], [5.769, 5.795, 8.99], [3.867, 5.783, 10.356], [0.004, 0.008, 11.709], [1.932, 7.697, 13.07], [1.952, 1.924, 14.415], [0.002, 1.917, 15.786], [0.024, 3.844, 11.683], [1.929, 3.854, 13.064], [1.929, 5.776, 14.437], [0.031, 5.783, 15.816], [3.846, 0.003, 11.704], [5.767, 0.023, 13.056], [5.746, 1.905, 14.44], [3.845, 1.94, 15.808], [3.827, 3.848, 11.678], [5.772, 3.825, 13.048], [5.772, 5.797, 14.465], [3.819, 5.759, 15.835], [7.7, 0.001, 17.201], [1.922, 0.004, 18.567], [1.921, 1.929, 19.924], [0.003, 1.928, 21.28], [0.023, 0.003, 22.621], [1.922, 0.003, 24.001], [1.924, 1.926, 25.367], [0.003, 1.928, 26.732], [0.004, 3.85, 17.206], [1.922, 3.847, 18.567], [1.925, 5.772, 19.918], [0.004, 5.772, 21.279], [0.001, 3.847, 22.641], [1.922, 3.847, 24.002], [1.902, 5.775, 25.347], [0.004, 5.772, 26.731], [3.851, 0.024, 17.221], [5.779, 0.004, 18.568], [5.779, 1.925, 19.929], [3.846, 1.928, 21.281], [3.827, 7.7, 22.626], [5.778, 0.003, 24.001], [5.776, 1.948, 25.386], [3.847, 1.929, 26.733], [3.847, 3.827, 17.226], [5.779, 3.847, 18.568], [5.775, 5.776, 19.924], [3.847, 5.772, 21.28], [3.85, 3.851, 22.647], [5.779, 3.847, 24.002], [5.799, 5.752, 25.367], [3.848, 5.772, 26.733], [7.7, 0.001, 28.087], [1.922, 0.004, 29.453], [1.921, 1.929, 30.81], [0.003, 1.928, 32.167], [0.004, 3.85, 28.092], [1.922, 3.847, 29.454], [1.925, 5.772, 30.804], [0.004, 5.772, 32.166], [3.851, 0.024, 28.107], [5.779, 0.004, 29.454], [5.779, 1.925, 30.816], [3.846, 1.928, 32.167], [3.847, 3.827, 28.113], [5.779, 3.847, 29.455], [5.775, 5.776, 30.81], [3.847, 5.772, 32.166]]}, "superlattice_after_relaxing": {"cell_A": [[7.7, 0.0, 0.0], [0.0, 7.7, 0.0], [0.0, 0.0, 32.851]], "symbols": ["Si", "Si", "Si", "Ge", "Ge", "Si", "Si", "Si", "Si", "Si", "Si", "Si", "Ge", "Si", "Ge", "Si", "Si", "Si", "Si", "Si", "Ge", "Si", "Si", "Si", "Si", "Ge", "Ge", "Si", "Si", "Ge", "Si", "Si", "Si", "Si", "Si", "Ge", "Si", "Si", "Si", "Si", "Si", "Si", "Si", "Si", "Si", "Ge", "Ge", "Si", "Si", "Si", "Si", "Si", "Si", "Si", "Si", "Si", "Si", "Si", "Si", "Si", "Si", "Si", "Si", "Si", "Si", "Si", "Si", "Si", "Si", "Ge", "Si", "Si", "Si", "Si", "Si", "Si", "Si", "Si", "Si", "Ge", "Si", "Si", "Si", "Si", "Si", "Si", "Si", "Si", "Si", "Si", "Si", "Si", "Si", "Si", "Si", "Si"], "positions_A": [[0.002, 0.001, 0.698], [1.937, 7.695, 2.049], [1.955, 1.923, 3.396], [0.0, 1.917, 4.764], [0.002, 7.685, 6.227], [1.93, 0.025, 7.608], [1.93, 1.926, 8.966], [0.012, 1.924, 10.333], [0.031, 3.851, 0.665], [1.931, 3.856, 2.049], [1.932, 5.778, 3.423], [0.032, 5.784, 4.802], [0.025, 3.867, 6.196], [1.953, 3.825, 7.584], [1.933, 5.775, 8.971], [7.685, 5.778, 10.361], [3.847, -0.003, 0.672], [5.762, 0.016, 2.036], [5.742, 1.906, 3.412], [3.847, 1.941, 4.791], [3.848, 0.008, 6.205], [5.77, 7.698, 7.627], [5.772, 1.905, 8.994], [3.84, 1.918, 10.343], [3.819, 3.855, 0.65], [5.769, 3.834, 2.021], [5.769, 5.796, 3.452], [3.818, 5.758, 4.825], [3.826, 3.841, 6.177], [5.744, 3.853, 7.604], [5.768, 5.796, 9.001], [3.867, 5.783, 10.37], [0.006, 0.009, 11.714], [1.926, 7.698, 13.085], [1.947, 1.926, 14.431], [0.006, 1.92, 15.827], [0.024, 3.843, 11.695], [1.928, 3.853, 13.077], [1.924, 5.775, 14.452], [0.029, 5.779, 15.845], [3.844, 0.005, 11.72], [5.774, 0.026, 13.062], [5.753, 1.898, 14.459], [3.844, 1.919, 15.822], [3.827, 3.847, 11.692], [5.773, 3.822, 13.066], [5.777, 5.804, 14.472], [3.822, 5.78, 15.839], [7.712, -0.022, 17.22], [1.931, -0.001, 18.573], [1.928, 1.933, 19.913], [0.001, 1.93, 21.259], [0.024, 0.005, 22.607], [1.92, 0.005, 23.992], [1.924, 1.926, 25.362], [0.003, 1.93, 26.728], [0.003, 3.871, 17.208], [1.931, 3.85, 18.55], [1.932, 5.766, 19.916], [0.003, 5.77, 21.268], [-0.001, 3.844, 22.63], [1.92, 3.845, 23.993], [1.901, 5.774, 25.339], [0.003, 5.77, 26.727], [3.839, 0.001, 17.194], [5.77, -0.006, 18.552], [5.773, 1.925, 19.906], [3.849, 1.93, 21.272], [3.827, 7.702, 22.619], [5.78, 0.004, 23.994], [5.776, 1.95, 25.383], [3.847, 1.931, 26.731], [3.848, 3.848, 17.181], [5.77, 3.855, 18.551], [5.769, 5.775, 19.919], [3.847, 5.769, 21.28], [3.851, 3.848, 22.643], [5.78, 3.845, 23.996], [5.8, 5.75, 25.36], [3.847, 5.77, 26.729], [7.697, 0.001, 28.079], [1.919, 0.003, 29.439], [1.917, 1.915, 30.807], [0.009, 1.918, 32.179], [0.005, 3.849, 28.092], [1.918, 3.847, 29.463], [1.921, 5.785, 30.803], [0.004, 5.784, 32.173], [3.853, 0.024, 28.104], [5.781, 0.005, 29.454], [5.782, 1.925, 30.822], [3.841, 1.921, 32.162], [3.845, 3.826, 28.118], [5.782, 3.845, 29.457], [5.779, 5.776, 30.809], [3.846, 5.781, 32.155]]}, "run_times": ["r²SCAN+rVV10 relaxation of a strained layer in VASP, 2 runs (32 atoms): 680 to 983 s each on 16 vCPUs (Intel Xeon).", "r²SCAN and HSE06 levels of a strained layer in VASP, 2 runs (32 atoms): 369 to 871 s each on 16 vCPUs (AMD EPYC, Intel Xeon).", "r²SCAN levels of a strained layer, without and with spin–orbit coupling, in VASP, 2 runs (32 atoms): 310 to 329 s each on 16 vCPUs (AMD EPYC).", "r²SCAN relaxation of the superlattice in VASP (96 atoms): 3,521 s on 60 vCPUs (AMD EPYC)."]}